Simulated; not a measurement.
{"step": "H2O2* → OOH* + H*", "covered_by": "PF3*, 3 in the cell, or 2.9 a nm²", "face": "Ir(111)", "about": "Part of a network of reactions for the thermal atomic layer deposition of Ir on itself. The slab was cut from the crystal at rev-vdW-DF2's lattice (a = 3.859 Å), and is 11.1 Å thick, with its lowest 67% of atoms held. In rev-vdW-DF2's tests of this slab with Cl, CO and an adatom, a finer k-mesh than the energies' moved an energy of adsorption by up to 0.02 eV (1.0%), a wider cell (where the site was the same) by 0.05 eV (2.3%), and more held layers by 0.06 eV (2.9%), where the percentages are of those energies' mean size.", "method": "Plane-wave PAW DFT in our DFT code. rev-vdW-DF2 made the structures and vibrations, from starts that learned potentials proposed, and r²SCAN+rVV10, optB88-vdW and RPBE are single points on those structures. optB88-vdW is close kin to rev-vdW-DF2, so their agreement shows little. RPBE has no dispersion, so it binds large fragments too weakly, to the slab and to each other. A star marks what is adsorbed. Energies are electronic, with no zero-point energy unless they say so. PET-MAD ran with D3 dispersion. The slab is Ir96, with its lowest 64 atoms held, in a cell of 1.03 nm² by 27.5 Å, with a dipole correction. Its k-mesh is 2×2 shifted for structures and 3×3 shifted for energies, which are extrapolated from a Gaussian smearing of 0.2 eV. Each energy had a search for lower electronic states. rev-vdW-DF2's also tested for a magnet, and the other methods have spin only where it found one. In a bond or a structure the slab's atoms are marked (s) and the layer's (l), and z is from the slab's highest atom under the layer alone. Atoms count as bonded within 1.22 times the sum of their covalent radii plus 0.1 Å, and hollows of different stacking aren't told apart. Wavenumbers are with the slab held still, so by the reduced mass the stretch of a bond to one of its atoms is too low, by up to about half where that atom is much the lighter. The layer is held still too, so the stretch of a heavy atom's bond to one of its light atoms can be several times too low. The layer's copies are spectators, and whatever the equation names is added to them. Every structure has that same count, which stay whole on the slab but are arranged anew, and its energy is taken against the layer alone, as its own search arranged it, which needn't be the lowest way. What is added can squeeze the spectators into the rest of a small cell, which can cost more than on a wide face at this coverage. Only a metal atom that is added, bare or in a complex, may bond to spectators, and not if one of its ligands is their like. Any other bond to one counts as another species, and so as another step. Whether such a layer would form, or last at a process's temperature, isn't tested here. Each reactant and product is at its lowest found, in a cell of its own with the whole layer.", "the_layer_alone_in_rev-vdW-DF2": {"copies_by_their_bonds": {"P to 1 Ir": 3}}, "search": "The learned potential PET-MAD began 18 scans and 40 guesses with the bonds half made, tried tops in 64 further arrangements of the spectators, and refined the lowest. DFT tried 4 of its lowest paths, and a lower one may exist. Moves between sites, of the spectators too, are taken to be faster than the step.", "known_errors": ["Against 15 barriers of small molecules on Ru, Rh, Ir and NiAl, derived from measurements (three are those of functionals that match molecular beams, one of them RPBE), the mean absolute error was 0.41 eV (46% of the mean size) in rev-vdW-DF2, 0.50 (55%) in r²SCAN+rVV10, 0.35 (39%) in optB88-vdW and 0.16 (18%) in RPBE. On average rev-vdW-DF2 put the 7 from the gas 0.56 eV (77%) too low, the 5 splittings on the surface 0.29 eV (31%) too low and the 3 recombinations 0.28 eV (22%) too high. In rev-vdW-DF2, 29 differences between them of over 0.2 eV (0.87 on average) were 58% off, and 86% had the right sign. So rev-vdW-DF2 missed our pass mark (0.2 eV and 25%, with differences under 50% off and 85% right in sign). RPBE met it. Trends between faces are barely tested. No measured case had a halogen, a precursor or a large ligand, or was on Mo or a silicide.", "That check is of clean faces. Among spectators only two values were checked, water's binding among O on Ru and CO's barrier to burning among O on Rh (with 0.44 of a layer, against the measured 0.5), and the mean absolute error was 0.18 eV (20% of the mean size) in rev-vdW-DF2, 0.33 (37%) in r²SCAN+rVV10, 0.18 (21%) in optB88-vdW and 0.27 (30%) in RPBE. These are too few for a pass.", "A lower arrangement may exist. A fragment that is no step's reactant has seldom had such a start.", "Of 161 random states and tops on covered faces, a search twice as long from another seed found one lower by over 0.1 eV for 29 (18%), by 1.12 eV at most, and only a higher one for 25. It found one for 1 of the 2 that had none.", "In 14 random cases with no spin in the narrower cells, VASP's r²SCAN+rVV10 gave the saddles' heights over their two ends within 0.008 eV of this program's on average (1.0% of their mean size), and 0.04 eV at worst."], "outcome": "The top is a saddle that was converged on DFT's forces, with a negative curvature along its mode. DFT relaxations from its two sides gave the structures before and after it. Those could stop at 0.05 eV/Å, so either may be a shelf and no true minimum.", "top_above_the_reactants_eV": {"covered": {"rev-vdW-DF2": 0.63, "r²SCAN+rVV10": 0.67, "optB88-vdW": 0.67, "RPBE": 0.76, "range": "0.13 eV, 19% of their mean size (0.04 eV without RPBE)"}, "clean": {"rev-vdW-DF2": 0.55, "r²SCAN+rVV10": 0.63, "optB88-vdW": 0.58, "RPBE": 0.63}}, "top_above_the_free_molecule_eV": {"covered": {"rev-vdW-DF2": -0.06, "r²SCAN+rVV10": -0.19, "optB88-vdW": -0.05, "RPBE": 0.72, "range": "0.91 eV, 357% of their mean size (0.14 eV without RPBE)", "signs": "differ, but only by RPBE's"}, "clean": {"rev-vdW-DF2": -0.11, "r²SCAN+rVV10": -0.22, "optB88-vdW": -0.09, "RPBE": 0.55}}, "rise_of_the_top_from_the_clean_face_eV": {"rev-vdW-DF2": 0.05, "r²SCAN+rVV10": 0.02, "optB88-vdW": 0.03, "RPBE": 0.17, "range": "0.15 eV, of values near zero (0.03 eV without RPBE)", "signs": "too near zero to tell"}, "rates": {"about": "By transition-state theory, at kT/h over the highest in free energy of the top and the two sides, with no tunnelling, diffusion or count of equivalent paths. Where two fragments meet, a constant is per site, and is to be multiplied by both coverages. The adsorbate's atoms vibrate harmonically on a rigid slab, with imaginary modes and those under 50 cm⁻¹ raised to that, which understates the entropy of what is loosely bound. They leave out the layer's own vibrations and the entropy of its arrangements. The products apart have no energy here, so no rise to them is counted.", "°C": [200, 300, 400], "forward": {"rev-vdW-DF2_zero_point_change_to_the_top_eV": -0.19, "rev-vdW-DF2_prefactor_over_the_top_at_300_°C_per_s": "2.2e+12", "log10_rate_constant_per_s": {"rev-vdW-DF2": [7.5, 8.4, 9.0], "r²SCAN+rVV10": [7.2, 8.1, 8.8], "optB88-vdW": [7.1, 8.1, 8.7], "RPBE": [6.1, 7.3, 8.1], "range": [1.4, 1.1, 0.9], "range_without_RPBE": [0.4, 0.3, 0.3]}}, "from_the_gas": {"about": "Of an ideal gas that is trapped at every collision, and then either leaves or takes this step, on 15 sites a nm². It assumes a free way to where the path begins, which may be a ready hole in the layer, so the real chance may be orders of magnitude lower.", "collisions_per_site_and_s_at_10_Pa": [14000.0, 13000.0, 12000.0], "log10_chance_per_collision_if_the_way_in_is_free": {"rev-vdW-DF2": [-1.4, -1.6, -1.8], "r²SCAN+rVV10": [-0.3, -0.6, -0.8], "optB88-vdW": [-1.4, -1.7, -1.8], "RPBE": [-9.6, -8.5, -7.6], "range": [9.3, 7.9, 6.8], "range_without_RPBE": [1.1, 1.1, 1.0]}}}, "in_rev-vdW-DF2": {"apart": {"H2O2*": "O to 1 Ir", "H*": "H to 1 Ir"}, "along_the_path": {"before": {"eV_against_the_top_on_the_structures_mesh": -0.6, "parting_O3–H4_Å": 0.99, "bonded": "O to 1 Ir"}, "top": {"eV_against_the_top_on_the_structures_mesh": 0.0, "parting_O3–H4_Å": 1.39, "bonded": "O to 1 Ir; H to 1 Ir"}, "after": {"eV_against_the_top_on_the_structures_mesh": -2.2, "parting_O3–H4_Å": 2.84, "bonded": "O to 1 Ir (×2); H to 1 Ir"}}, "at_the_top": {"bonds_to_the_slab_Å": {"O3–Ir(s)": [2.09], "H4–Ir(s)": [1.79]}, "own_bonds_Å": {"O1–H2": 0.99, "O1–O3": 1.45}, "bader_charge_e": -0.18, "bader_charges_e": {"O1": -0.51, "H2": 0.52, "O3": -0.43, "H4": 0.23}, "work_function_eV": {"the_layer_alone": 5.55, "with_it": 5.72}, "wavenumbers_cm-1": "1057i 73 127 201 232 259 416 712 788 1107 1318 3340", "to_the_nearest_spectators_Å": ["H4–F(l) 2.66", "H2–F(l) 2.93", "O1–F(l) 4.39"], "structure_Å": "O1 0.00 0.00 2.71; H2 -0.14 -0.82 2.17; O3 -0.51 1.05 1.84; H4 -1.80 0.92 1.34; Ir(s) 0.00 0.90 -0.18; Ir(s) -2.75 0.91 -0.17; F(l) -2.89 -0.91 2.93; F(l) 1.47 -3.15 2.90; F(l) 3.99 1.82 2.88"}}, "notes": ["OOH* has no energy on this layer, as no state was found in which both stay whole, with no bond between them that would count as another species.", "Past the top further bonds part, to give OH* + H* + O*, so the path doesn't end at the equation's products."], "doubts": ["The barrier to getting through the layer from the gas has no estimate here, and may be what limits this step."], "run_times": ["a search for a fragment's layers with the learned potential PET-MAD (128 atoms): 2,328 s on 16 vCPUs (AMD EPYC).", "anneals by molecular dynamics, and relaxations with a learned potential, and not DFT (108 atoms): 124 s on one shared H100.", "relaxations with a learned potential, and not DFT (108 atoms): 2 s on one shared H100.", "rev-vdW-DF2 relaxation of a slab in our DFT code, 5 runs (108 atoms): 72 to 230 s each on 16 vCPUs (AMD EPYC).", "rev-vdW-DF2 single point on a slab in our DFT code, with a search for lower electronic states, 3 runs (108 to 112 atoms): 36 to 497 s each on 16 vCPUs (AMD EPYC).", "a search for a fragment's poses with the learned potential PET-MAD (100 atoms): 318 s on 16 vCPUs (AMD EPYC).", "a search for a step's saddles with the learned potential PET-MAD, 2 runs (100 to 112 atoms): 2,845 to 3,337 s each on 16 vCPUs (AMD EPYC).", "a search for a fragment's poses among spectators with the learned potential PET-MAD (112 atoms): 776 s on 16 vCPUs (Intel Xeon).", "rev-vdW-DF2 search for a saddle and its ends in our DFT code, with the learned potential PET-MAD choosing the steps (112 atoms): 7,190 s on 16 vCPUs (Intel Xeon).", "r²SCAN+rVV10 single point on a slab in our DFT code, with a search for lower electronic states, 2 runs (108 to 112 atoms): 253 to 454 s each on 16 vCPUs (AMD EPYC, Intel Xeon).", "optB88-vdW single point on a slab in our DFT code, with a search for lower electronic states, 2 runs (108 to 112 atoms): 64 to 135 s each on 16 vCPUs (AMD EPYC, Intel Xeon).", "RPBE single point on a slab in our DFT code, with a search for lower electronic states, 2 runs (108 to 112 atoms): 71 to 189 s each on 16 vCPUs (AMD EPYC, Intel Xeon).", "rev-vdW-DF2 force constants of an adsorbate by finite differences in our DFT code (112 atoms): 652 s on 16 vCPUs (AMD EPYC)."]}